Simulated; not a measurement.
{"formula": "KLiBeS2", "space_group": "I-4m2", "property": "relaxed structure and formation energy", "method": {"name": "r²SCAN", "program": "dft", "known_error": "On compounds other than oxides and halides in our tests, it missed measured formation enthalpies by 0.06 eV per atom and volumes by 1.6% on average. Its competing phases and elements may have used any of our builds. Put on one zero, their energies agreed within 0.13 meV per atom in nine of ten, but about one magnetic run in fifty ended in another state."}, "notes": ["A learned potential took the relaxation's first steps, and DFT finished it. No distortion of lower symmetry was looked for, except any that an order of spins or orbitals brings, so the crystal may be unstable against one.", "The hull is built from a list of measured and predicted phases of these elements, in the same method. Most of those were relaxed by a learned potential and then loosely by DFT, which in a few left the potential's cell as it was.", "The formation energy is relative to bcc K, bcc Li, hcp Be and orthorhombic S₈.", "Our list of phases has no other structure of this formula, so none was compared.", "The gap in r²SCAN is typically 20 to 30% too narrow, by our tests."], "structure": {"cell": {"a": 3.745, "c": 12.981}, "sites": [["K", "2a", 0, 0, 0], ["Li", "2c", 0, 0.5, 0.25], ["Be", "2d", 0, 0.5, 0.75], ["S", "4e", 0, 0, 0.345]], "relaxed_in": "r²SCAN", "before_relaxation": {"source": "a calculated one, made by putting other elements into a structure from the Materials Project or the Crystallography Open Database and relaxing it with the learned potential PET-OMat", "space_group": "I-4m2", "cell": {"a": 3.767, "c": 13.1}, "sites": [["K", "2a", 0, 0, 0], ["Li", "2c", 0, 0.5, 0.25], ["Be", "2d", 0, 0.5, 0.75], ["S", "4e", 0, 0, 0.3445]]}}, "values": {"formation_energy_eV_per_atom": -1.332, "energy_above_hull_meV_per_atom": 45, "cohesive_energy_eV_per_atom": 3.76, "band_gap_eV": 3.69, "gap_is_direct": false, "least_direct_gap_eV": 3.73, "density_g_per_cm3": 2.17, "volume_Å3_per_atom": 18.21, "magnetic_order": "none", "dimensions_of_bonding": 3, "is_polar": false, "nearest_neighbours_Å": {"Be–S": 2.24, "Li–S": 2.24, "K–S": 3.33}, "neighbours": {"K": "8 S at 3.33 Å [KS₈ cube]", "Li": "4 S at 2.24 Å [LiS₄ tetrahedron]", "Be": "4 S at 2.24 Å [BeS₄ tetrahedron]", "S": "2 Li at 2.24 Å, 2 Be at 2.24 Å and 4 K at 3.33 Å"}, "shortest_distances_of_other_pairs_Å": {"Li–Be": 2.65, "K–K": 3.74, "Li–Li": 3.74, "Be–Be": 3.74, "K–Li": 3.75, "K–Be": 3.75}, "lowest_mixture_of_other_formulas": [{"formula": "K2Be3S4", "space_group": "Ibam", "share_of_atoms": 0.45, "formation_energy_eV_per_atom": -1.311, "structure_is_from": "our own calculations"}, {"formula": "Li2S", "space_group": "Fm-3m", "share_of_atoms": 0.3, "formation_energy_eV_per_atom": -1.511, "structure_is_from": "the Materials Project"}, {"formula": "K2BeS2", "space_group": "Ibam", "share_of_atoms": 0.25, "formation_energy_eV_per_atom": -1.336, "structure_is_by_analogy": true}], "energy_above_that_mixture_meV_per_atom": 45}, "notes_on_the_results": {"notes": ["Through its 4 S, Li shares edges with 4 Be, and corners with 4 Li (Li–S–Li 113°). Through its 4 S, Be shares edges with 4 Li, and corners with 4 Be (Be–S–Be 113°). That count leaves out K.", "No moments survive from a start with parallel spins.", "The band gap is indirect, from a point near k = (0.17, 0.17, 0) to the zone-boundary point k = (0, 0, 1). The least direct gap lies at the zone-boundary point k = (0, 0, 1). Here k is in the reciprocal axes of the conventional cell."]}, "run_times": {"relaxation_and_ground_state": ["The learned potential PET-MAD, first guess at the structure, which DFT may not use (5 atoms): 10 s on 4 vCPUs (AMD EPYC).", "r²SCAN single point, 2 runs (5 atoms): 4 s (100 k-points, spin-polarised) and 7 s (400 k-points) on 4 vCPUs.", "r²SCAN relaxation (5 atoms, 100 k-points, 5 steps): 7 s on 4 vCPUs (Intel Xeon).", "r²SCAN single point with band energies, 2 runs (5 atoms, 100 k-points): 7 s (bands at 13 k-points) and 11 s (bands at 66 k-points) on 4 vCPUs (Intel Xeon).", "Together these used 3.1 vCPU-minutes."]}}